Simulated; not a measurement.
{"property": "core-level binding energies and their shifts (XPS)", "surface": "bare amorphous InGaZnO₄", "species": "Si2H6 (disilane), after a reaction on the surface. It is split into H3OSi (with O from the slab, with no bond to the surface) and SiH3 (bonded to the surface's O). Within the adsorbate 1 Si–Si bond opened. Within the slab 1 In–O and 1 Ga–O bonds opened.", "structure_from": "r²SCAN+rVV10 in our DFT code relaxed it, after a search with a learned potential. That search was for the whole adsorbate and met this product on the way, so other products may lie lower, and the barrier to it wasn't calculated. In that functional it lies at -2.55 eV from the clean slab and the free adsorbate.", "slab": "The slab was cut from a glass that the learned potential PET-MAD-S 1.6 quenched from the melt, and that r²SCAN+rVV10 relaxed to zero stress. Its lower part is held, and carries three split water molecules. That potential placed the water, and annealed the slab, and r²SCAN+rVV10 then chose among several forms. Here its cell has 51 O, 12 Zn, 12 In, 12 Ga, 12 H and 2 Si in all, on 1.16 nm², which makes 0.86 of the added species per nm². This is one patch of 1.2 nm² of one glass, whose sites differ from each other and from other patches'.", "definition": "A binding energy is the energy that takes one electron out of that atom's core shell, with the other electrons relaxed and the nuclei held, as in the main line of an X-ray photoelectron spectrum (XPS). It counts from the clean face's vacuum level, with the substrate's own lines held where they are on the clean face, as spectra are aligned in practice. A measured spectrum counts from the sample's Fermi level, and so lies several eV lower, so it's the distances between the lines here, the substrate's included, that compare with one. A shift is this line less the other, so that a positive one is a higher binding energy. Its initial-state part is the change in the depth of the shell's Kohn–Sham level without a hole, and its final-state part is the rest, which is negative where the hole is better screened. Satellites, multiplets and vibrations are left out.", "method": "Plane-wave PAW DFT in VASP 6.6.1, in r²SCAN, HSE06 and PBEsol, all on that one structure, with a cutoff of 450 eV, real-space projectors, Gaussian smearing of 0.05 eV, the Γ point, and the Coulomb kernel cut off across the vacuum. The PAW files are O, Zn, In_d, Ga_d, H and Si_GW. Each energy is the difference of two self-consistent total energies, with and without the hole (ΔSCF). The hole is spherical and has no spin, and the rest of the core is frozen. The runs have no spin. The electron leaves the slab. Our own classical correction turns the thin slab, with a hole in every cell, into a thick solid with one hole. It treats the hole as a charge in a layered dielectric (after Komsa and Pasquarello, Phys. Rev. Lett. 110, 095505, 2013), whose permittivity is the slab's own answer to a field in r²SCAN. With a hole the bands' fillings are held, with few or no empty bands, so VASP's warnings of too few bands and of their order are expected. The energy is minimised until a step gains under 3 meV, or for at most 16 steps (twice, if those still gain over 30), in PBEsol from the ground state's orbitals, and then in each other functional from the last one's. That aims at the state which grows out of the ground state, though where the hole pulls an empty level down, electrons can drift into it. Charges are Bader's, from critic2, and count the hole's own. They're only a rough guide to a shift, since a hole makes its atom's basin swell, and the border between two atoms of one element moves easily. So a species' gain of Bader electrons overstates what the hole draws from the slab, most of all where its atom is bonded to the surface. A bond here is a distance within about 0.4 Å of the sum of two covalent radii. For H that is 0.3 Å, so a line's fragment may be named without an H that bridges to the surface.", "scale": "The calculation gives only differences, so each functional is made to match one measured line of each element, which no shift depends on: Si 2p3/2 at 107.1 eV in SiH4 gas (our estimate from the 107.3 eV that Ozaki et al., 2016 give for Si 2p, which we take for the doublet's centre); O 1s at 539.9 eV in H2O gas (as given by Ozaki et al., 2016); In 3d5/2 at 443.9 eV from the Fermi level in indium (as given by the X-Ray Data Booklet), with HSE06 made to match r²SCAN on InMe3 gas instead; Ga 2p3/2 at 1116.4 eV from the Fermi level in gallium (as given by the X-Ray Data Booklet), with HSE06 made to match r²SCAN on GaMe3 gas instead; Zn 2p3/2 at 1021.8 eV from the Fermi level in zinc (as given by the X-Ray Data Booklet), with HSE06 made to match r²SCAN on ZnMe2 gas instead. ", "known_errors": "Our lab check was on OH, water and small molecules on oxides, half of them on TiO₂. r²SCAN missed 14 measured shifts between two lines of one element in one sample by 0.30 eV on average, or 11% of their mean size (HSE06 by 0.31 eV and PBEsol by 0.29 eV), and by 1.1 at most, and had the right sign in 14 of the 14 of 0.2 eV or more. It missed 4 distances between lines of unlike elements by 0.34 eV on average, or 0.16% (HSE06 by 0.26 eV and PBEsol by 0.53 eV), and by 0.5 at most. That met our own marks. It had no case like this one, with such a species on this sort of substrate, so these values' errors may be larger. The scale of In, Ga and Zn is set in a metallic crystal, and carries over to other materials less well. On such scales r²SCAN's binding energies of gases were off from measurements by -0.1 to +0.1 eV for Sn, -1.2 to -0.3 eV for Ti, -1.1 to -0.3 eV for Cr, +0.3 to +0.4 eV for Fe and +0.2 to +0.9 eV for Co (at most 0.3%), and no other element was tested. A distance between such a line and another element's has that error too, and shifts between like compounds should be surer. On the molecules by which we chose the PAW files, r²SCAN's shifts differed on average from those of all-electron PySCF, whose whole core relaxes, by 0.18 eV for Si (7%; 6 molecules; 0.11 eV in the final-state part alone), 0.03 eV for O (2%; 8 molecules; 0.05 eV in the final-state part alone), 0.04 eV for In (2%; 3 molecules; 0.08 eV in the final-state part alone), 0.04 eV for Ga (2%; 4 molecules; 0.29 eV in the final-state part alone) and 0.14 eV for Zn (6%; 3 molecules; 0.29 eV in the final-state part alone). In tests on a few insulators and semiconductors, a line moved by 0.03 eV on average and 0.16 at most with the holes twice as far apart, at the same coverage (21 holes, in PBEsol); by 0.03 eV on average and 0.10 at most with a thicker slab (9 holes, in PBEsol); by 0.01 eV on average and 0.08 at most with a finer k-mesh (15 holes, in PBEsol); by 0.03 eV on average and 0.13 at most with a cutoff of 600 eV and exact projectors (9 holes, in r²SCAN). Between our thin slabs of one compound, the distance of the substrate's own lines from each other varies by up to about 0.4 eV (0.7 in SrTiO₃). No shift of a surface species from a free molecule was checked against measurements, and such a one also has the error of the face's vacuum level. The lines are for this coverage, and include the field of the species in the other cells. In three PBEsol tests outside metals, a quarter of the coverage moved a line by 0.14 to 0.37 eV, or 14 to 27% of the species' change to the vacuum level. A line also depends on its structure: bonds 0.02 Å shorter moved one molecule's Hf 4f by 0.22 eV.", "substrate": {"about": "Its own lines are of a hole on one atom near the clean slab's middle, which is only 5 Å under its outermost atoms, moved by their initial-state shifts to the mean of that element's atoms there.", "binding_energy_eV": {"In 3d5/2": {"r²SCAN": 450.38, "HSE06": 450.5, "PBEsol": 450.19}, "Ga 2p3/2": {"r²SCAN": 1123.01, "HSE06": 1123.15, "PBEsol": 1122.76}, "Zn 2p3/2": {"r²SCAN": 1027.16, "HSE06": 1027.3, "PBEsol": 1027.0}, "O 1s": {"r²SCAN": 536.04, "HSE06": 536.05, "PBEsol": 536.09}}, "standard_deviation_of_those_atoms'_levels_in_r²SCAN_eV": {"In": 0.25, "Ga": 0.2, "Zn": 0.23, "O": 0.27}, "electronic_permittivity_in_the_slab's_middle_in_r²SCAN": 4.3, "change_of_the_vacuum_level_from_the_clean_face's_in_r²SCAN_eV": -0.39}, "lines": [{"line": "Si 2p3/2", "atom": "Si1", "which_is": "Si in SiH3, bonded to 3 H, and to O of the surface", "atoms_like_it_with_itself": 2, "bond_lengths_ang": {"H": [1.48, 1.48, 1.49], "surface O": [1.64]}, "height_over_the_clean_face's_outermost_heavy_atom_ang": 1.7, "binding_energy_eV": {"r²SCAN": 107.04, "HSE06": 107.1, "PBEsol": 106.88}, "shifts": [{"from": "free Si2H6's Si bonded to 3 H and Si", "eV": {"r²SCAN": 0.45, "HSE06": 0.5, "PBEsol": 0.26}, "initial-state_part_in_r²SCAN_eV": 1.01, "final-state_part_in_r²SCAN_eV": -0.56}], "in_r²SCAN": {"bader_charge_without_and_with_the_hole_e": [2.79, 2.23], "species'_gain_of_bader_electrons_with_the_hole": 0.23, "range_of_the_like_atoms'_initial-state_shifts_from_this_one_eV": [0.0, 0.33], "correction_for_the_hole's_images_already_included_eV": 3.15}}, {"line": "O 1s", "atom": "O2", "which_is": "surface O bonded to 2 Si of the species", "atoms_like_it_with_itself": 1, "bond_lengths_ang": {"species Si": [1.63, 1.64]}, "height_over_the_clean_face's_outermost_heavy_atom_ang": 0.7, "binding_energy_eV": {"r²SCAN": 537.6, "HSE06": 537.57, "PBEsol": 537.54}, "shifts": [{"from": "the substrate's own line", "eV": {"r²SCAN": 1.56, "HSE06": 1.52, "PBEsol": 1.46}, "initial-state_part_in_r²SCAN_eV": 0.08, "final-state_part_in_r²SCAN_eV": 1.48}], "in_r²SCAN": {"bader_charge_without_and_with_the_hole_e": [-1.64, -0.93], "correction_for_the_hole's_images_already_included_eV": 2.98}}, {"line": "In 3d5/2", "atom": "In3", "which_is": "surface In bonded to 3 O", "atoms_like_it_with_itself": 1, "bond_lengths_ang": {"O": [2.02, 2.13, 2.28]}, "height_over_the_clean_face's_outermost_heavy_atom_ang": -1.3, "binding_energy_eV": {"r²SCAN": 450.11, "HSE06": 450.15, "PBEsol": 450.03}, "shifts": [{"from": "the substrate's own line", "eV": {"r²SCAN": -0.28, "HSE06": -0.35, "PBEsol": -0.17}, "initial-state_part_in_r²SCAN_eV": 0.05, "final-state_part_in_r²SCAN_eV": -0.33}], "in_r²SCAN": {"bader_charge_without_and_with_the_hole_e": [1.24, 1.55], "correction_for_the_hole's_images_already_included_eV": 2.56}}, {"line": "Ga 2p3/2", "atom": "Ga4", "which_is": "surface Ga bonded to 3 O", "atoms_like_it_with_itself": 1, "bond_lengths_ang": {"O": [1.85, 1.89, 1.92]}, "height_over_the_clean_face's_outermost_heavy_atom_ang": -2.5, "binding_energy_eV": {"r²SCAN": 1122.88, "HSE06": 1122.99, "PBEsol": 1122.73}, "shifts": [{"from": "the substrate's own line", "eV": {"r²SCAN": -0.13, "HSE06": -0.17, "PBEsol": -0.03}, "initial-state_part_in_r²SCAN_eV": 0.29, "final-state_part_in_r²SCAN_eV": -0.42}], "in_r²SCAN": {"bader_charge_without_and_with_the_hole_e": [1.35, 1.54], "correction_for_the_hole's_images_already_included_eV": 2.5}}], "agreement_of_the_functionals": {"shifts_whose_sign_they_agree_on": 3, "shifts_whose_sign_they_disagree_on": 0, "other_shifts_within_0.1_eV_of_zero_in_one_or_more": 1, "their_mean_span": "0.17 eV, or 28% of the shifts' mean size"}, "clean_face's_top_atoms'_binding_energies_in_r²SCAN_eV": ["Ga bonded to 4 O, 2.5 Å deep: 1122.68", "Ga bonded to 4 O, 1.2 Å deep: 1123.17", "O bonded to Ga and In, 0.0 Å deep: 535.19", "In bonded to 4 O, 1.1 Å deep: 450.23", "O bonded to 2 Ga and Zn, 3.1 Å deep: 536.43", "O bonded to Zn and 2 Ga, 0.9 Å deep: 537.14", "O bonded to Ga, Zn and In, 2.0 Å deep: 536.06", "O bonded to Ga, Zn and In, 2.1 Å deep: 536.50", "O bonded to 3 Ga, 2.8 Å deep: 535.98", "O bonded to 3 Ga, 1.5 Å deep: 537.15", "O bonded to 2 Ga, 0.4 Å deep: 535.70"], "structure": {"about": "In Å, with z along the outward normal. The atoms with lines are numbered, and the rest of the species and the slab's nearest atoms follow.", "cell_ang": [[10.829, 0.0, 0.0], [0.318, 10.751, 0.0], [0.0, 0.0, 25.0]], "atoms": ["Si1 0.00 0.00 0.00", "O2 -1.33 0.08 -0.96", "In3 6.62 -2.62 -2.97", "Ga4 8.93 -2.55 -4.17", "Si -2.27 1.13 -1.77", "H -3.68 0.89 -1.35", "H -1.87 2.53 -1.53", "H -2.16 0.82 -3.23", "H 0.26 1.28 0.69", "H 1.19 -0.43 -0.77", "H -0.27 -1.06 1.00", "O 8.63 -1.25 -5.45", "O 8.71 -4.15 -5.16", "O 10.81 -2.91 -4.04", "O 5.15 -1.97 -1.76", "O 5.73 -4.27 -3.99", "O 5.59 -1.08 -4.30", "Zn -2.56 2.68 -4.68", "O 0.90 1.94 -2.07", "Ga 2.15 0.93 -2.95", "O 2.45 -0.93 -3.19", "O 6.86 2.95 -3.37", "O -0.66 2.60 -4.82", "Ga 4.35 -0.83 -2.87", "In 10.75 -4.63 -5.35", "Zn 5.18 2.22 -3.22", "Zn 10.07 -1.26 -6.74", "O 7.62 1.52 -6.12", "Ga 0.57 3.03 -3.50", "Ga 7.27 -4.56 -6.26", "O 4.00 0.99 -2.57", "In 6.75 -0.38 -5.83", "O 10.84 -3.01 -7.07", "In 4.20 -3.74 -5.38"]}, "run_times": ["the ground state of a slab in VASP, in PBEsol and then r²SCAN and then HSE06, with its answer to a field (101 atoms): 1,466 s on 16 vCPUs (AMD EPYC).", "a core hole of a slab in VASP, in PBEsol and then r²SCAN and then HSE06, 4 runs (101 atoms): 766 to 1,225 s each on 16 vCPUs (AMD EPYC, Intel Xeon)."]}